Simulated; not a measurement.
{"series": "Scattering at the faces of TiSi2 (C54), with half of a further layer, on random sites", "what_changes": "the face", "about": "These values are gathered from the members' own records, and the series may have further members that aren't given here. A pair of members is compared in the methods that have both. The methods disagree on it if two put it in opposite orders, each by more than any stated margin, and it's otherwise too close to tell if one is within that margin. Signs are counted likewise. A percentage is null where the mean size is within the margin. Agreement between methods doesn't show that they're right.", "quantities": [{"quantity": "drift_lost", "methods_and_checks": ["Plane-wave PAW DFT in the DFT code gave the probabilities with which the face reflects each Bloch state at the Fermi level of a half-infinite crystal into each other one. Boltzmann's equation then gave what that costs a current along the face, with the crystal's own band velocities and one mean free path for all states. Nothing is fitted. Structures were relaxed in r²SCAN (with rVV10 under a sheet), in cells about 1 nm wide, but for steps and ordered layers. A learned potential first relaxed any defects and roughness, and annealed or melted any cover that was laid at random, which may have ordered. All methods share those structures. Faces and their endings were chosen by their geometry, and not by their energies. drift_lost is 0 for a face that keeps every electron's velocity along it, and 1 for a diffuse one, and it passes 1 where electrons are turned back. One minus it is the specularity that gives a thick film the same resistivity under Fuchs' boundary condition on this crystal's own Fermi surface. That isn't the one that the free-electron formula would fit, nor the share that keeps its wavevector. The added resistivity times the thickness is for one such face on a film that is much thicker than the mean free path, and doesn't depend on that path. Both are means over the current's directions in the face, unless one is named. A point defect's cross-section is the rise in drift_lost over the flat bare face's, times the area for each defect. The atoms are frozen. Left out are roughness on scales beyond the cell, any conduction by surface states or by a covering layer itself, collisions while an electron lingers at the face, and a thin film's own quantised bands. This method missed its lab check. The main method differed from 14 measured rises in resistivity of thin single-crystal films, of 6 elemental metals, by a factor of 1.8 on average (all too low), with a guessed roughness or cover and the other face diffuse. In the one magnet it was over fourfold too low. It differed from 12 measured effects of covering or roughening a face by a factor of 2.0 on average, and on differences between one metal's covers did hardly better than predicting none. Nearly all of those measurements are from one laboratory. No compound has a firm check. Earlier calculations of scattering at faces missed too. For adsorbates in eight small cells, a cutoff of 570 eV, a thicker slab and a denser self-consistent mesh each moved drift_lost by at most 1.5%, four times the summed k-points by at most 3% (but one bare face's by 7%), and a deeper and finer relaxation by at most 6%. Cells 1.5 times as wide moved it by at most 3% for four rough faces and by +13% for an oxidised one, and raised four lone adsorbates' cross-sections by 0 to 23%. A smearing of 0.2 eV can itself change a face's reflections. Quantum wave packets, in tight-binding models fitted to DFT, were run on wide unrelaxed films 4 to 10 nm thick, with a lifetime of 15 fs. Their rise over the bulk's resistivity was the following multiple of this model's for the same finite film: 1.07 to 1.4 for rough Cu(111) and Cu(100), 1.4 to 1.6 for rough Rh(111), 1.6 to 2.4 for rough Mo(100), 0.8 to 0.9 for flat Cu(111), 1.2 to 1.3 for flat Rh(111), and 1.6 to 1.9 for flat Mo(100). On flat Cu(100) they gave a rise of 2 to 4%, where this model gives under 0.5%."], "members": [{"member": "TiSi2(001)", "note": "A whole layer of the conductor is 2.13 Å thick. In this cell the flat bare face is reconstructed, with its outermost atoms 0.16 Å rms off the crystal's period. It may differ in another cell or when warm.", "r²SCAN": 0.774, "PBEsol": 0.776, "LAK": 0.777}, {"member": "TiSi2(010), ending in Si that lies 0.72 Å above the next layer, of Ti", "note": "A whole layer of the conductor is 2.06 Å thick. In this cell the flat bare face is reconstructed, with 4 of its atoms over 0.8 Å from any of the crystal's sites. It may differ in another cell or when warm.", "r²SCAN": 0.804, "PBEsol": 0.8, "LAK": 0.816}], "agreement": {"margin": 0.02, "all methods": {"on_each_member's_sign": {"agree": 2, "disagree": 0}, "on_each_pair's_order": {"agree": 1, "disagree": 0}}, "PBEsol against r²SCAN": {"on_each_member's_sign": {"agree": 2, "disagree": 0}, "on_each_pair's_order": {"agree": 1, "disagree": 0}, "mean_difference": -0.001, "mean_absolute_difference_as_percent_of_the_mean_size": 0.4, "mean_absolute_difference_in_changes_between_members_as_percent_of_their_mean_size": 20.0}, "LAK against r²SCAN": {"on_each_member's_sign": {"agree": 2, "disagree": 0}, "on_each_pair's_order": {"agree": 1, "disagree": 0}, "mean_difference": 0.0075, "mean_absolute_difference_as_percent_of_the_mean_size": 1.0, "mean_absolute_difference_in_changes_between_members_as_percent_of_their_mean_size": 30.0}}}, {"quantity": "one face's added resistivity times the film's thickness, in µΩ cm nm", "methods_and_checks": ["Plane-wave PAW DFT in the DFT code gave the probabilities with which the face reflects each Bloch state at the Fermi level of a half-infinite crystal into each other one. Boltzmann's equation then gave what that costs a current along the face, with the crystal's own band velocities and one mean free path for all states. Nothing is fitted. Structures were relaxed in r²SCAN (with rVV10 under a sheet), in cells about 1 nm wide, but for steps and ordered layers. A learned potential first relaxed any defects and roughness, and annealed or melted any cover that was laid at random, which may have ordered. All methods share those structures. Faces and their endings were chosen by their geometry, and not by their energies. drift_lost is 0 for a face that keeps every electron's velocity along it, and 1 for a diffuse one, and it passes 1 where electrons are turned back. One minus it is the specularity that gives a thick film the same resistivity under Fuchs' boundary condition on this crystal's own Fermi surface. That isn't the one that the free-electron formula would fit, nor the share that keeps its wavevector. The added resistivity times the thickness is for one such face on a film that is much thicker than the mean free path, and doesn't depend on that path. Both are means over the current's directions in the face, unless one is named. A point defect's cross-section is the rise in drift_lost over the flat bare face's, times the area for each defect. The atoms are frozen. Left out are roughness on scales beyond the cell, any conduction by surface states or by a covering layer itself, collisions while an electron lingers at the face, and a thin film's own quantised bands. This method missed its lab check. The main method differed from 14 measured rises in resistivity of thin single-crystal films, of 6 elemental metals, by a factor of 1.8 on average (all too low), with a guessed roughness or cover and the other face diffuse. In the one magnet it was over fourfold too low. It differed from 12 measured effects of covering or roughening a face by a factor of 2.0 on average, and on differences between one metal's covers did hardly better than predicting none. Nearly all of those measurements are from one laboratory. No compound has a firm check. Earlier calculations of scattering at faces missed too. For adsorbates in eight small cells, a cutoff of 570 eV, a thicker slab and a denser self-consistent mesh each moved drift_lost by at most 1.5%, four times the summed k-points by at most 3% (but one bare face's by 7%), and a deeper and finer relaxation by at most 6%. Cells 1.5 times as wide moved it by at most 3% for four rough faces and by +13% for an oxidised one, and raised four lone adsorbates' cross-sections by 0 to 23%. A smearing of 0.2 eV can itself change a face's reflections. Quantum wave packets, in tight-binding models fitted to DFT, were run on wide unrelaxed films 4 to 10 nm thick, with a lifetime of 15 fs. Their rise over the bulk's resistivity was the following multiple of this model's for the same finite film: 1.07 to 1.4 for rough Cu(111) and Cu(100), 1.4 to 1.6 for rough Rh(111), 1.6 to 2.4 for rough Mo(100), 0.8 to 0.9 for flat Cu(111), 1.2 to 1.3 for flat Rh(111), and 1.6 to 1.9 for flat Mo(100). On flat Cu(100) they gave a rise of 2 to 4%, where this model gives under 0.5%."], "members": [{"member": "TiSi2(001)", "note": "A whole layer of the conductor is 2.13 Å thick. In this cell the flat bare face is reconstructed, with its outermost atoms 0.16 Å rms off the crystal's period. It may differ in another cell or when warm.", "r²SCAN": 12.72, "PBEsol": 12.79, "LAK": 12.72}, {"member": "TiSi2(010), ending in Si that lies 0.72 Å above the next layer, of Ti", "note": "A whole layer of the conductor is 2.06 Å thick. In this cell the flat bare face is reconstructed, with 4 of its atoms over 0.8 Å from any of the crystal's sites. It may differ in another cell or when warm.", "r²SCAN": 15.57, "PBEsol": 15.5, "LAK": 15.81}], "agreement": {"margin": 0.3, "all methods": {"on_each_member's_sign": {"agree": 2, "disagree": 0}, "on_each_pair's_order": {"agree": 1, "disagree": 0}}, "PBEsol against r²SCAN": {"on_each_member's_sign": {"agree": 2, "disagree": 0}, "on_each_pair's_order": {"agree": 1, "disagree": 0}, "mean_difference": 0.0, "mean_absolute_difference_as_percent_of_the_mean_size": 0.5, "mean_absolute_difference_in_changes_between_members_as_percent_of_their_mean_size": 4.9}, "LAK against r²SCAN": {"on_each_member's_sign": {"agree": 2, "disagree": 0}, "on_each_pair's_order": {"agree": 1, "disagree": 0}, "mean_difference": 0.12, "mean_absolute_difference_as_percent_of_the_mean_size": 0.8, "mean_absolute_difference_in_changes_between_members_as_percent_of_their_mean_size": 8.4}}}]}